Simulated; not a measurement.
{"series": "Lone atoms going under Mo(110)", "what_changes": "the guest", "about": "These values are gathered from the members' own records, and the series may have further members that aren't given here. A pair of members is compared in the methods that have both. The methods disagree on it if two put it in opposite orders, each by more than any stated margin, and it's otherwise too close to tell if one is within that margin. Signs are counted likewise. A percentage is null where the mean size is within the margin. Agreement between methods doesn't show that they're right.", "quantities": [{"quantity": "the shallow state's energy over that on the face, in eV", "methods_and_checks": ["Plane-wave PAW DFT in VASP 6.6.1, with its usual datasets at 450 eV. rev-vdW-DF2 made the structures, from the proposals of the learned potential PET-MAD. RPBE, BEEF-vdW and r²SCAN+rVV10 are single points on those, with all lengths scaled to each one's own lattice. The face is an ideal one, in a small cell with no other defect, and energies are electronic unless they say otherwise. The shallow zone is the first 2 to 3 Å under the face, and the deep one the next as many. The values are for one atom going under, while any others stay on the face. Our check against measurements, mostly quoted ones, had only lone atoms in pure metals, with no halogen and only two on a lattice site. It added the interstitials' zero-point energies. For the deepest H's energy against the enthalpy of solution in the bulk, in 14 cases (H), rev-vdW-DF2 was off by a mean 0.11 eV (24% of their mean size), and by 21% in the changes between them, which met our mark. The first figure is 42% in RPBE, 52% in BEEF-vdW and 23% in r²SCAN+rVV10. For the face's state against the deepest, beside the enthalpy of segregation, in 15 cases (C, S, Si and H), rev-vdW-DF2 was off by a mean 0.29 eV (23% of their mean size), and by 56% in the changes between them, which missed our mark. The first figure is 25% in RPBE, 25% in BEEF-vdW and 30% in r²SCAN+rVV10. Those on a lattice site were off by 0.70 eV (50%) and 0.75 eV (79%), against measurements that we had marked beforehand as weak. For the barriers against measured ones, most of which are of diffusion in the bulk and were set beside the inner hop's, in 15 cases (C, H, N and O), rev-vdW-DF2 was off by a mean 0.24 eV (18% of their mean size), and by 34% in the changes between them, which missed our mark. The first figure is 17% in RPBE, 19% in BEEF-vdW and 19% in r²SCAN+rVV10."], "members": [{"member": "H", "rev-vdW-DF2": 1.44, "RPBE": 1.42, "BEEF-vdW": 1.46, "r²SCAN+rVV10": 1.5}, {"member": "B", "rev-vdW-DF2": 0.61, "RPBE": 0.57, "BEEF-vdW": 0.55, "r²SCAN+rVV10": 0.67}, {"member": "C", "rev-vdW-DF2": 0.6, "RPBE": 0.69, "BEEF-vdW": 0.68, "r²SCAN+rVV10": 0.71}, {"member": "N", "rev-vdW-DF2": 1.66, "RPBE": 1.87, "BEEF-vdW": 1.83, "r²SCAN+rVV10": 1.77}, {"member": "P", "note": "The shallow state isn't the lowest that was found. A structure with one of the film's atoms moved by over 1.5 Å lies 3.02 eV lower, in rev-vdW-DF2 on the structures' mesh, and such structures weren't sought for themselves. The deep state isn't the lowest that was found. A structure with whole planes of the film slid sideways lies 2.24 eV lower, in rev-vdW-DF2 on the structures' mesh, and such structures weren't sought for themselves.", "rev-vdW-DF2": 6.48, "RPBE": 6.32, "BEEF-vdW": 6.3, "r²SCAN+rVV10": 6.8}], "agreement": {"margin": 0.05, "all methods": {"on_each_member's_sign": {"agree": 5, "disagree": 0}, "on_each_pair's_order": {"agree": 9, "disagree": 0, "too_close_to_tell": 1}}, "RPBE against rev-vdW-DF2": {"on_each_member's_sign": {"agree": 5, "disagree": 0}, "on_each_pair's_order": {"agree": 9, "disagree": 0, "too_close_to_tell": 1}, "mean_difference": 0.016, "mean_absolute_difference_as_percent_of_the_mean_size": 4.8, "mean_absolute_difference_in_changes_between_members_as_percent_of_their_mean_size": 6.8}, "BEEF-vdW against rev-vdW-DF2": {"on_each_member's_sign": {"agree": 5, "disagree": 0}, "on_each_pair's_order": {"agree": 9, "disagree": 0, "too_close_to_tell": 1}, "mean_difference": 0.006, "mean_absolute_difference_as_percent_of_the_mean_size": 4.7, "mean_absolute_difference_in_changes_between_members_as_percent_of_their_mean_size": 6.6}, "r²SCAN+rVV10 against rev-vdW-DF2": {"on_each_member's_sign": {"agree": 5, "disagree": 0}, "on_each_pair's_order": {"agree": 9, "disagree": 0, "too_close_to_tell": 1}, "mean_difference": 0.132, "mean_absolute_difference_as_percent_of_the_mean_size": 6.1, "mean_absolute_difference_in_changes_between_members_as_percent_of_their_mean_size": 4.4}}}, {"quantity": "the deep state's energy over that on the face, in eV", "methods_and_checks": ["Plane-wave PAW DFT in VASP 6.6.1, with its usual datasets at 450 eV. rev-vdW-DF2 made the structures, from the proposals of the learned potential PET-MAD. RPBE, BEEF-vdW and r²SCAN+rVV10 are single points on those, with all lengths scaled to each one's own lattice. The face is an ideal one, in a small cell with no other defect, and energies are electronic unless they say otherwise. The shallow zone is the first 2 to 3 Å under the face, and the deep one the next as many. The values are for one atom going under, while any others stay on the face. Our check against measurements, mostly quoted ones, had only lone atoms in pure metals, with no halogen and only two on a lattice site. It added the interstitials' zero-point energies. For the deepest H's energy against the enthalpy of solution in the bulk, in 14 cases (H), rev-vdW-DF2 was off by a mean 0.11 eV (24% of their mean size), and by 21% in the changes between them, which met our mark. The first figure is 42% in RPBE, 52% in BEEF-vdW and 23% in r²SCAN+rVV10. For the face's state against the deepest, beside the enthalpy of segregation, in 15 cases (C, S, Si and H), rev-vdW-DF2 was off by a mean 0.29 eV (23% of their mean size), and by 56% in the changes between them, which missed our mark. The first figure is 25% in RPBE, 25% in BEEF-vdW and 30% in r²SCAN+rVV10. Those on a lattice site were off by 0.70 eV (50%) and 0.75 eV (79%), against measurements that we had marked beforehand as weak. For the barriers against measured ones, most of which are of diffusion in the bulk and were set beside the inner hop's, in 15 cases (C, H, N and O), rev-vdW-DF2 was off by a mean 0.24 eV (18% of their mean size), and by 34% in the changes between them, which missed our mark. The first figure is 17% in RPBE, 19% in BEEF-vdW and 19% in r²SCAN+rVV10."], "members": [{"member": "H", "rev-vdW-DF2": 1.33, "RPBE": 1.3, "BEEF-vdW": 1.33, "r²SCAN+rVV10": 1.39}, {"member": "B", "rev-vdW-DF2": 1.39, "RPBE": 1.32, "BEEF-vdW": 1.31, "r²SCAN+rVV10": 1.59}, {"member": "C", "rev-vdW-DF2": 1.18, "RPBE": 1.25, "BEEF-vdW": 1.24, "r²SCAN+rVV10": 1.39}, {"member": "N", "rev-vdW-DF2": 2.08, "RPBE": 2.27, "BEEF-vdW": 2.24, "r²SCAN+rVV10": 2.25}, {"member": "F", "rev-vdW-DF2": 5.27, "RPBE": 5.4, "BEEF-vdW": 5.36, "r²SCAN+rVV10": 5.43}, {"member": "P", "note": "The shallow state isn't the lowest that was found. A structure with one of the film's atoms moved by over 1.5 Å lies 3.02 eV lower, in rev-vdW-DF2 on the structures' mesh, and such structures weren't sought for themselves. The deep state isn't the lowest that was found. A structure with whole planes of the film slid sideways lies 2.24 eV lower, in rev-vdW-DF2 on the structures' mesh, and such structures weren't sought for themselves.", "rev-vdW-DF2": 6.37, "RPBE": 6.16, "BEEF-vdW": 6.18, "r²SCAN+rVV10": 6.66}, {"member": "S", "note": "The deep state isn't the lowest that was found. A structure with one of the film's atoms moved by over 1.5 Å lies 1.85 eV lower, in rev-vdW-DF2 on the structures' mesh, and such structures weren't sought for themselves.", "rev-vdW-DF2": 7.19, "RPBE": 7.08, "BEEF-vdW": 7.14, "r²SCAN+rVV10": 7.56}], "agreement": {"margin": 0.05, "all methods": {"on_each_member's_sign": {"agree": 7, "disagree": 0}, "on_each_pair's_order": {"agree": 19, "disagree": 0, "too_close_to_tell": 2}}, "RPBE against rev-vdW-DF2": {"on_each_member's_sign": {"agree": 7, "disagree": 0}, "on_each_pair's_order": {"agree": 19, "disagree": 0, "too_close_to_tell": 2}, "mean_difference": -0.00429, "mean_absolute_difference_as_percent_of_the_mean_size": 3.3, "mean_absolute_difference_in_changes_between_members_as_percent_of_their_mean_size": 5.7}, "BEEF-vdW against rev-vdW-DF2": {"on_each_member's_sign": {"agree": 7, "disagree": 0}, "on_each_pair's_order": {"agree": 20, "disagree": 0, "too_close_to_tell": 1}, "mean_difference": -0.00143, "mean_absolute_difference_as_percent_of_the_mean_size": 2.5, "mean_absolute_difference_in_changes_between_members_as_percent_of_their_mean_size": 4.7}, "r²SCAN+rVV10 against rev-vdW-DF2": {"on_each_member's_sign": {"agree": 7, "disagree": 0}, "on_each_pair's_order": {"agree": 20, "disagree": 0, "too_close_to_tell": 1}, "mean_difference": 0.209, "mean_absolute_difference_as_percent_of_the_mean_size": 5.9, "mean_absolute_difference_in_changes_between_members_as_percent_of_their_mean_size": 3.8}}}, {"quantity": "the barrier from the face to the shallow state, in eV", "methods_and_checks": ["Plane-wave PAW DFT in VASP 6.6.1, with its usual datasets at 450 eV. rev-vdW-DF2 made the structures, from the proposals of the learned potential PET-MAD. RPBE, BEEF-vdW and r²SCAN+rVV10 are single points on those, with all lengths scaled to each one's own lattice. The face is an ideal one, in a small cell with no other defect, and energies are electronic unless they say otherwise. The shallow zone is the first 2 to 3 Å under the face, and the deep one the next as many. The values are for one atom going under, while any others stay on the face. Our check against measurements, mostly quoted ones, had only lone atoms in pure metals, with no halogen and only two on a lattice site. It added the interstitials' zero-point energies. For the deepest H's energy against the enthalpy of solution in the bulk, in 14 cases (H), rev-vdW-DF2 was off by a mean 0.11 eV (24% of their mean size), and by 21% in the changes between them, which met our mark. The first figure is 42% in RPBE, 52% in BEEF-vdW and 23% in r²SCAN+rVV10. For the face's state against the deepest, beside the enthalpy of segregation, in 15 cases (C, S, Si and H), rev-vdW-DF2 was off by a mean 0.29 eV (23% of their mean size), and by 56% in the changes between them, which missed our mark. The first figure is 25% in RPBE, 25% in BEEF-vdW and 30% in r²SCAN+rVV10. Those on a lattice site were off by 0.70 eV (50%) and 0.75 eV (79%), against measurements that we had marked beforehand as weak. For the barriers against measured ones, most of which are of diffusion in the bulk and were set beside the inner hop's, in 15 cases (C, H, N and O), rev-vdW-DF2 was off by a mean 0.24 eV (18% of their mean size), and by 34% in the changes between them, which missed our mark. The first figure is 17% in RPBE, 19% in BEEF-vdW and 19% in r²SCAN+rVV10."], "members": [{"member": "H", "rev-vdW-DF2": 1.46, "RPBE": 1.44, "BEEF-vdW": 1.48, "r²SCAN+rVV10": 1.53}, {"member": "B", "rev-vdW-DF2": 1.04, "RPBE": 1.0, "BEEF-vdW": 1.02, "r²SCAN+rVV10": 1.24}, {"member": "C", "rev-vdW-DF2": 1.63, "RPBE": 1.67, "BEEF-vdW": 1.68, "r²SCAN+rVV10": 1.8}, {"member": "N", "rev-vdW-DF2": 1.97, "RPBE": 2.1, "BEEF-vdW": 2.08, "r²SCAN+rVV10": 2.14}, {"member": "P", "note": "The shallow state isn't the lowest that was found. A structure with one of the film's atoms moved by over 1.5 Å lies 3.02 eV lower, in rev-vdW-DF2 on the structures' mesh, and such structures weren't sought for themselves. The deep state isn't the lowest that was found. A structure with whole planes of the film slid sideways lies 2.24 eV lower, in rev-vdW-DF2 on the structures' mesh, and such structures weren't sought for themselves.", "rev-vdW-DF2": 6.48, "RPBE": 6.32, "BEEF-vdW": 6.3, "r²SCAN+rVV10": 6.81}], "agreement": {"margin": 0.05, "all methods": {"on_each_member's_sign": {"agree": 5, "disagree": 0}, "on_each_pair's_order": {"agree": 10, "disagree": 0}}, "RPBE against rev-vdW-DF2": {"on_each_member's_sign": {"agree": 5, "disagree": 0}, "on_each_pair's_order": {"agree": 10, "disagree": 0}, "mean_difference": -0.01, "mean_absolute_difference_as_percent_of_the_mean_size": 3.1, "mean_absolute_difference_in_changes_between_members_as_percent_of_their_mean_size": 5.8}, "BEEF-vdW against rev-vdW-DF2": {"on_each_member's_sign": {"agree": 5, "disagree": 0}, "on_each_pair's_order": {"agree": 10, "disagree": 0}, "mean_difference": -0.004, "mean_absolute_difference_as_percent_of_the_mean_size": 3.0, "mean_absolute_difference_in_changes_between_members_as_percent_of_their_mean_size": 5.7}, "r²SCAN+rVV10 against rev-vdW-DF2": {"on_each_member's_sign": {"agree": 5, "disagree": 0}, "on_each_pair's_order": {"agree": 10, "disagree": 0}, "mean_difference": 0.188, "mean_absolute_difference_as_percent_of_the_mean_size": 7.5, "mean_absolute_difference_in_changes_between_members_as_percent_of_their_mean_size": 4.8}}}, {"quantity": "the barrier from the shallow state to the deep state, in eV", "methods_and_checks": ["Plane-wave PAW DFT in VASP 6.6.1, with its usual datasets at 450 eV. rev-vdW-DF2 made the structures, from the proposals of the learned potential PET-MAD. RPBE, BEEF-vdW and r²SCAN+rVV10 are single points on those, with all lengths scaled to each one's own lattice. The face is an ideal one, in a small cell with no other defect, and energies are electronic unless they say otherwise. The shallow zone is the first 2 to 3 Å under the face, and the deep one the next as many. The values are for one atom going under, while any others stay on the face. Our check against measurements, mostly quoted ones, had only lone atoms in pure metals, with no halogen and only two on a lattice site. It added the interstitials' zero-point energies. For the deepest H's energy against the enthalpy of solution in the bulk, in 14 cases (H), rev-vdW-DF2 was off by a mean 0.11 eV (24% of their mean size), and by 21% in the changes between them, which met our mark. The first figure is 42% in RPBE, 52% in BEEF-vdW and 23% in r²SCAN+rVV10. For the face's state against the deepest, beside the enthalpy of segregation, in 15 cases (C, S, Si and H), rev-vdW-DF2 was off by a mean 0.29 eV (23% of their mean size), and by 56% in the changes between them, which missed our mark. The first figure is 25% in RPBE, 25% in BEEF-vdW and 30% in r²SCAN+rVV10. Those on a lattice site were off by 0.70 eV (50%) and 0.75 eV (79%), against measurements that we had marked beforehand as weak. For the barriers against measured ones, most of which are of diffusion in the bulk and were set beside the inner hop's, in 15 cases (C, H, N and O), rev-vdW-DF2 was off by a mean 0.24 eV (18% of their mean size), and by 34% in the changes between them, which missed our mark. The first figure is 17% in RPBE, 19% in BEEF-vdW and 19% in r²SCAN+rVV10."], "members": [{"member": "H", "rev-vdW-DF2": 0.25, "RPBE": 0.24, "BEEF-vdW": 0.23, "r²SCAN+rVV10": 0.26}, {"member": "B", "rev-vdW-DF2": 1.71, "RPBE": 1.74, "BEEF-vdW": 1.73, "r²SCAN+rVV10": 1.98}, {"member": "C", "rev-vdW-DF2": 2.09, "RPBE": 2.04, "BEEF-vdW": 2.04, "r²SCAN+rVV10": 2.26}, {"member": "N", "rev-vdW-DF2": 1.54, "RPBE": 1.46, "BEEF-vdW": 1.47, "r²SCAN+rVV10": 1.72}], "agreement": {"margin": 0.05, "all methods": {"on_each_member's_sign": {"agree": 4, "disagree": 0}, "on_each_pair's_order": {"agree": 6, "disagree": 0}}, "RPBE against rev-vdW-DF2": {"on_each_member's_sign": {"agree": 4, "disagree": 0}, "on_each_pair's_order": {"agree": 6, "disagree": 0}, "mean_difference": -0.0275, "mean_absolute_difference_as_percent_of_the_mean_size": 3.0, "mean_absolute_difference_in_changes_between_members_as_percent_of_their_mean_size": 6.5}, "BEEF-vdW against rev-vdW-DF2": {"on_each_member's_sign": {"agree": 4, "disagree": 0}, "on_each_pair's_order": {"agree": 6, "disagree": 0}, "mean_difference": -0.03, "mean_absolute_difference_as_percent_of_the_mean_size": 2.9, "mean_absolute_difference_in_changes_between_members_as_percent_of_their_mean_size": 5.3}, "r²SCAN+rVV10 against rev-vdW-DF2": {"on_each_member's_sign": {"agree": 4, "disagree": 0}, "on_each_pair's_order": {"agree": 6, "disagree": 0}, "mean_difference": 0.157, "mean_absolute_difference_as_percent_of_the_mean_size": 11.3, "mean_absolute_difference_in_changes_between_members_as_percent_of_their_mean_size": 13.9}}}]}